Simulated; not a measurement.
{"formula": "Ni2HfSe3", "space_group": "P2_1/m", "property": "band gap", "method": {"name": "HSE06, without phonons or spin–orbit coupling", "program": "dft", "known_error": "In our tests HSE06 left no gap in two magnets that are measured to have one of about 1 eV or more."}, "notes": ["The calculation keeps the crystal's symmetry, so it could miss a gap that needs orbitals or charges to order, or atoms to pair.", "The remaining notes are on the crystal's structure and ground state.", "Without a U, r²SCAN+rVV10 can turn an insulating sulfide or selenide with moments into a metal, as r²SCAN did GaV₄S₈ in our tests, though most such metals had no gap in HSE06 either.", "r²SCAN+rVV10 can give a metal moments that are too large, or that the real one lacks, and can choose the wrong order."], "caution": "Some of these results are doubtful; see the notes after them.", "values": {"band_gap_eV": 0.0, "sizes_of_the_largest_moments_within_atomic_spheres_μB": {"Ni": 0.88}}, "structure": {"cell": {"a": 6.876, "b": 3.691, "c": 9.844, "beta": 102.59}, "sites": [["Ni", "2e", 0.0553, 0.25, 0.4313], ["Ni", "2e", 0.5797, 0.25, 0.0818], ["Hf", "2e", 0.2259, 0.25, 0.7004], ["Se", "2e", 0.588, 0.25, 0.8389], ["Se", "2e", 0.7294, 0.25, 0.5024], ["Se", "2e", 0.9411, 0.25, 0.1748]], "relaxed_in": "r²SCAN+rVV10", "starting_structure": "a calculated one from the Alexandria database"}, "ground_state": {"method": "r²SCAN+rVV10", "program": "dft", "energy_above_hull_meV_per_atom": 112, "band_gap_eV": 0.0, "band_gap_with_spin_orbit_eV": 0.0, "magnetic_order": "antiferromagnetic", "kind_of_order_is_decided_in_this_method": false}, "notes_on_the_results": {"notes": ["HSE06's state is the lower of two that were found with the d or f orbitals filled differently, by 5 meV per atom.", "The remaining notes are on the crystal's structure and ground state.", "The magnetic order is undecided, since the lowest states are too close to rank with confidence."]}, "run_times": {"this_property": ["HSE06 single point with band energies (24 atoms, 30 k-points, bands at 10 k-points, spin-polarised): 60 min on 32 vCPUs (Intel Xeon).", "PBEsol+U single point, 2 runs (24 atoms, 8 k-points, spin-polarised): 26 to 28 s each on 4 vCPUs (Intel Xeon).", "PBEsol+U search for the lowest filling of the orbitals (24 atoms, 8 k-points, spin-polarised, light settings): 4.9 min on 16 vCPUs (Intel Xeon).", "HSE06 single point with band energies (24 atoms, 30 k-points, bands at 10 k-points, spin-polarised): 5.0 min on 32 vCPUs (Intel Xeon).", "Together these used 36 vCPU-hours."]}}